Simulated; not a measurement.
{"formula": "SrAl2O4", "space_group": "P2_1", "property": "shifts of the vibrations at Γ with pressure", "method": {"name": "harmonic modes at Γ, from force constants by perturbation theory in r²SCAN, in cells with 2% less and more volume, with the shape and atoms relaxed", "program": "The DFT code, with our own scripts for the modes and their slopes", "known_error": "In our tests on 14 insulators without moments, half of 62 measured slopes, all under 10 cm⁻¹ per GPa, were met within 0.4, and nine in ten within 1.1."}, "notes": ["A Grüneisen parameter is −d ln ν/d ln V, and a slope is that times the frequency over the bulk modulus, both at zero pressure and 0 K.", "In our tests, two codes' Grüneisen parameters differed by up to 0.15 for lines above 170 cm⁻¹, and mostly by up to 0.4 for those from 90 to 150, and none under 90 was compared. For a line near 90 cm⁻¹ that pressure softens fast, they were −5.9 and −4.4.", "Polar modes are taken at their transverse frequencies.", "The cell's angles change too, so the axes' changes needn't add up to the volume's.", "The remaining notes are on the crystal's structure and ground state.", "The gap in r²SCAN is typically 20 to 30% too narrow, by our tests."], "values": {"highest_mode_slope_cm-1_per_GPa": 5.3, "highest_mode_gruneisen_parameter": 0.5, "least_gruneisen_parameter_of_modes_from_50_cm-1": 0.16, "modes": [{"frequency_cm-1": 71, "symmetry": "B", "allowed_in": "Raman and infrared", "gruneisen_parameter": 1.1, "slope_cm-1_per_GPa": 0.9, "kinetic_energy_and_motion": "Sr 52%, O 38%"}, {"frequency_cm-1": 76, "symmetry": "A", "allowed_in": "Raman and infrared", "gruneisen_parameter": 0.5, "slope_cm-1_per_GPa": 0.4, "kinetic_energy_and_motion": "Sr 50%, O 36%"}, {"frequency_cm-1": 87, "symmetry": "A", "allowed_in": "Raman and infrared", "gruneisen_parameter": 4.2, "slope_cm-1_per_GPa": 4.2, "kinetic_energy_and_motion": "Sr 75%, O 19%"}, {"frequency_cm-1": 104, "symmetry": "B", "allowed_in": "Raman and infrared", "gruneisen_parameter": 2.7, "slope_cm-1_per_GPa": 3.3, "kinetic_energy_and_motion": "Sr 71%, O 21%"}, {"frequency_cm-1": 106, "symmetry": "B", "allowed_in": "Raman and infrared", "gruneisen_parameter": 2.0, "slope_cm-1_per_GPa": 2.5, "kinetic_energy_and_motion": "O 63%, Al 19%, Sr 18%"}, {"frequency_cm-1": 107, "symmetry": "A", "allowed_in": "Raman and infrared", "gruneisen_parameter": 2.8, "slope_cm-1_per_GPa": 3.5, "kinetic_energy_and_motion": "Sr 65%, O 25%"}, {"frequency_cm-1": 112, "symmetry": "A", "allowed_in": "Raman and infrared", "gruneisen_parameter": 2.1, "slope_cm-1_per_GPa": 2.8, "kinetic_energy_and_motion": "O 45%, Sr 43%"}, {"frequency_cm-1": 114, "symmetry": "A", "allowed_in": "Raman and infrared", "gruneisen_parameter": 1.3, "slope_cm-1_per_GPa": 1.8, "kinetic_energy_and_motion": "Sr 77%, O 16%"}, {"frequency_cm-1": 119, "symmetry": "B", "allowed_in": "Raman and infrared", "gruneisen_parameter": 1.5, "slope_cm-1_per_GPa": 2.1, "kinetic_energy_and_motion": "Sr 76%, O 15%"}, {"frequency_cm-1": 126, "symmetry": "A", "allowed_in": "Raman and infrared", "gruneisen_parameter": 2.5, "slope_cm-1_per_GPa": 3.7, "kinetic_energy_and_motion": "Sr 60%, O 32%"}, {"frequency_cm-1": 133, "symmetry": "A", "allowed_in": "Raman and infrared", "gruneisen_parameter": 1.5, "slope_cm-1_per_GPa": 2.3, "kinetic_energy_and_motion": "Sr 56%, O 27%, Al 17%"}, {"frequency_cm-1": 133, "symmetry": "B", "allowed_in": "Raman and infrared", "gruneisen_parameter": 1.8, "slope_cm-1_per_GPa": 2.8, "kinetic_energy_and_motion": "O 51%, Sr 37%"}, {"frequency_cm-1": 139, "symmetry": "B", "allowed_in": "Raman and infrared", "gruneisen_parameter": 1.7, "slope_cm-1_per_GPa": 2.8, "kinetic_energy_and_motion": "Sr 54%, O 37%"}, {"frequency_cm-1": 144, "symmetry": "A", "allowed_in": "Raman and infrared", "gruneisen_parameter": 1.4, "slope_cm-1_per_GPa": 2.4, "kinetic_energy_and_motion": "O 46%, Sr 42%"}, {"frequency_cm-1": 155, "symmetry": "B", "allowed_in": "Raman and infrared", "gruneisen_parameter": 1.5, "slope_cm-1_per_GPa": 2.8, "kinetic_energy_and_motion": "O 49%, Sr 36%, Al 15%"}, {"frequency_cm-1": 165, "symmetry": "A", "allowed_in": "Raman and infrared", "gruneisen_parameter": 1.3, "slope_cm-1_per_GPa": 2.5, "kinetic_energy_and_motion": "O 39%, Sr 37%, Al 24%"}, {"frequency_cm-1": 172, "symmetry": "B", "allowed_in": "Raman and infrared", "gruneisen_parameter": 2.0, "slope_cm-1_per_GPa": 4.0, "kinetic_energy_and_motion": "Sr 78%"}, {"frequency_cm-1": 176, "symmetry": "A", "allowed_in": "Raman and infrared", "gruneisen_parameter": 0.37, "slope_cm-1_per_GPa": 0.8, "kinetic_energy_and_motion": "O 80%"}, {"frequency_cm-1": 187, "symmetry": "B", "allowed_in": "Raman and infrared", "gruneisen_parameter": 1.67, "slope_cm-1_per_GPa": 3.7, "kinetic_energy_and_motion": "Sr 59%, O 25%, Al 16%"}, {"frequency_cm-1": 188, "symmetry": "A", "allowed_in": "Raman and infrared", "gruneisen_parameter": 1.32, "slope_cm-1_per_GPa": 2.9, "kinetic_energy_and_motion": "O 51%, Al 30%, Sr 19%"}, {"frequency_cm-1": 223, "symmetry": "A", "allowed_in": "Raman and infrared", "gruneisen_parameter": 0.89, "slope_cm-1_per_GPa": 2.3, "kinetic_energy_and_motion": "O 70%, Al 24%"}, {"frequency_cm-1": 225, "symmetry": "B", "allowed_in": "Raman and infrared", "gruneisen_parameter": 1.44, "slope_cm-1_per_GPa": 3.8, "kinetic_energy_and_motion": "O 80%"}, {"frequency_cm-1": 235, "symmetry": "B", "allowed_in": "Raman and infrared", "gruneisen_parameter": 0.34, "slope_cm-1_per_GPa": 0.9, "kinetic_energy_and_motion": "O 71%, Al 27%"}, {"frequency_cm-1": 236, "symmetry": "A", "allowed_in": "Raman and infrared", "gruneisen_parameter": 0.67, "slope_cm-1_per_GPa": 1.9, "kinetic_energy_and_motion": "O 73%, Al 24%"}, {"frequency_cm-1": 243, "symmetry": "B", "allowed_in": "Raman and infrared", "gruneisen_parameter": 0.46, "slope_cm-1_per_GPa": 1.3, "kinetic_energy_and_motion": "O 77%, Al 16%"}, {"frequency_cm-1": 246, "symmetry": "A", "allowed_in": "Raman and infrared", "gruneisen_parameter": 0.89, "slope_cm-1_per_GPa": 2.6, "kinetic_energy_and_motion": "O 64%, Al 33%"}, {"frequency_cm-1": 260, "symmetry": "B", "allowed_in": "Raman and infrared", "gruneisen_parameter": 0.42, "slope_cm-1_per_GPa": 1.3, "kinetic_energy_and_motion": "O 63%, Al 32%"}, {"frequency_cm-1": 266, "symmetry": "A", "allowed_in": "Raman and infrared", "gruneisen_parameter": 0.16, "slope_cm-1_per_GPa": 0.5, "kinetic_energy_and_motion": "O 54%, Al 46%"}, {"frequency_cm-1": 275, "symmetry": "B", "allowed_in": "Raman and infrared", "gruneisen_parameter": 0.38, "slope_cm-1_per_GPa": 1.2, "kinetic_energy_and_motion": "O 69%, Al 30%"}, {"frequency_cm-1": 282, "symmetry": "B", "allowed_in": "Raman and infrared", "gruneisen_parameter": 0.53, "slope_cm-1_per_GPa": 1.8, "kinetic_energy_and_motion": "O 63%, Al 33%"}, {"frequency_cm-1": 296, "symmetry": "A", "allowed_in": "Raman and infrared", "gruneisen_parameter": 0.94, "slope_cm-1_per_GPa": 3.3, "kinetic_energy_and_motion": "O 81%, Al 16%"}, {"frequency_cm-1": 301, "symmetry": "B", "allowed_in": "Raman and infrared", "gruneisen_parameter": 0.65, "slope_cm-1_per_GPa": 2.3, "kinetic_energy_and_motion": "O 73%, Al 26%"}, {"frequency_cm-1": 302, "symmetry": "A", "allowed_in": "Raman and infrared", "gruneisen_parameter": 0.48, "slope_cm-1_per_GPa": 1.7, "kinetic_energy_and_motion": "O 67%, Al 28%"}, {"frequency_cm-1": 312, "symmetry": "B", "allowed_in": "Raman and infrared", "gruneisen_parameter": 0.19, "slope_cm-1_per_GPa": 0.7, "kinetic_energy_and_motion": "O 53%, Al 45%"}, {"frequency_cm-1": 346, "symmetry": "A", "allowed_in": "Raman and infrared", "gruneisen_parameter": 0.71, "slope_cm-1_per_GPa": 2.9, "kinetic_energy_and_motion": "O 62%, Al 35%"}, {"frequency_cm-1": 358, "symmetry": "A", "allowed_in": "Raman and infrared", "gruneisen_parameter": 0.27, "slope_cm-1_per_GPa": 1.1, "kinetic_energy_and_motion": "O 78%, Al 22%"}, {"frequency_cm-1": 362, "symmetry": "B", "allowed_in": "Raman and infrared", "gruneisen_parameter": 0.52, "slope_cm-1_per_GPa": 2.2, "kinetic_energy_and_motion": "O 78%, Al 22%"}, {"frequency_cm-1": 365, "symmetry": "A", "allowed_in": "Raman and infrared", "gruneisen_parameter": 0.48, "slope_cm-1_per_GPa": 2.0, "kinetic_energy_and_motion": "O 81%, Al 19%"}, {"frequency_cm-1": 385, "symmetry": "B", "allowed_in": "Raman and infrared", "gruneisen_parameter": 0.42, "slope_cm-1_per_GPa": 1.9, "kinetic_energy_and_motion": "O 72%, Al 28%"}, {"frequency_cm-1": 391, "symmetry": "A", "allowed_in": "Raman and infrared", "gruneisen_parameter": 0.32, "slope_cm-1_per_GPa": 1.5, "kinetic_energy_and_motion": "O 72%, Al 27%"}, {"frequency_cm-1": 393, "symmetry": "B", "allowed_in": "Raman and infrared", "gruneisen_parameter": 0.39, "slope_cm-1_per_GPa": 1.8, "kinetic_energy_and_motion": "O 77%, Al 22%"}, {"frequency_cm-1": 406, "symmetry": "B", "allowed_in": "Raman and infrared", "gruneisen_parameter": 0.48, "slope_cm-1_per_GPa": 2.3, "kinetic_energy_and_motion": "O 71%, Al 28%"}, {"frequency_cm-1": 407, "symmetry": "A", "allowed_in": "Raman and infrared", "gruneisen_parameter": 0.27, "slope_cm-1_per_GPa": 1.3, "kinetic_energy_and_motion": "O 66%, Al 33%"}, {"frequency_cm-1": 416, "symmetry": "A", "allowed_in": "Raman and infrared", "gruneisen_parameter": 0.3, "slope_cm-1_per_GPa": 1.5, "kinetic_energy_and_motion": "O 64%, Al 35%"}, {"frequency_cm-1": 421, "symmetry": "B", "allowed_in": "Raman and infrared", "gruneisen_parameter": 0.4, "slope_cm-1_per_GPa": 2.0, "kinetic_energy_and_motion": "O 57%, Al 43%"}, {"frequency_cm-1": 429, "symmetry": "A", "allowed_in": "Raman and infrared", "gruneisen_parameter": 0.46, "slope_cm-1_per_GPa": 2.3, "kinetic_energy_and_motion": "O 74%, Al 26%"}, {"frequency_cm-1": 436, "symmetry": "B", "allowed_in": "Raman and infrared", "gruneisen_parameter": 0.18, "slope_cm-1_per_GPa": 0.9, "kinetic_energy_and_motion": "O 54%, Al 46%"}, {"frequency_cm-1": 441, "symmetry": "A", "allowed_in": "Raman and infrared", "gruneisen_parameter": 0.23, "slope_cm-1_per_GPa": 1.2, "kinetic_energy_and_motion": "O 58%, Al 42%"}, {"frequency_cm-1": 444, "symmetry": "B", "allowed_in": "Raman and infrared", "gruneisen_parameter": 0.46, "slope_cm-1_per_GPa": 2.4, "kinetic_energy_and_motion": "O 72%, Al 27%"}, {"frequency_cm-1": 464, "symmetry": "A", "allowed_in": "Raman and infrared", "gruneisen_parameter": 1.07, "slope_cm-1_per_GPa": 5.8, "kinetic_energy_and_motion": "O 91%"}, {"frequency_cm-1": 483, "symmetry": "B", "allowed_in": "Raman and infrared", "gruneisen_parameter": 1.02, "slope_cm-1_per_GPa": 5.8, "kinetic_energy_and_motion": "O 73%, Al 26%"}, {"frequency_cm-1": 495, "symmetry": "B", "allowed_in": "Raman and infrared", "gruneisen_parameter": 1.03, "slope_cm-1_per_GPa": 6.0, "kinetic_energy_and_motion": "O 81%, Al 18%"}, {"frequency_cm-1": 533, "symmetry": "A", "allowed_in": "Raman and infrared", "gruneisen_parameter": 0.89, "slope_cm-1_per_GPa": 5.5, "kinetic_energy_and_motion": "O 59%, Al 41%"}, {"frequency_cm-1": 556, "symmetry": "B", "allowed_in": "Raman and infrared", "gruneisen_parameter": 0.59, "slope_cm-1_per_GPa": 3.9, "kinetic_energy_and_motion": "O 52%, Al 48%"}, {"frequency_cm-1": 585, "symmetry": "A", "allowed_in": "Raman and infrared", "gruneisen_parameter": 0.52, "slope_cm-1_per_GPa": 3.5, "kinetic_energy_and_motion": "Al 65%, O 35%; stretches Al–O"}, {"frequency_cm-1": 595, "symmetry": "A", "allowed_in": "Raman and infrared", "gruneisen_parameter": 0.83, "slope_cm-1_per_GPa": 5.8, "kinetic_energy_and_motion": "Al 64%, O 36%; stretches Al–O"}, {"frequency_cm-1": 614, "symmetry": "B", "allowed_in": "Raman and infrared", "gruneisen_parameter": 0.73, "slope_cm-1_per_GPa": 5.3, "kinetic_energy_and_motion": "Al 74%, O 26%; stretches Al–O"}, {"frequency_cm-1": 626, "symmetry": "A", "allowed_in": "Raman and infrared", "gruneisen_parameter": 0.66, "slope_cm-1_per_GPa": 4.8, "kinetic_energy_and_motion": "O 53%, Al 47%; stretches Al–O"}, {"frequency_cm-1": 645, "symmetry": "B", "allowed_in": "Raman and infrared", "gruneisen_parameter": 0.88, "slope_cm-1_per_GPa": 6.6, "kinetic_energy_and_motion": "Al 67%, O 33%; stretches Al–O"}, {"frequency_cm-1": 648, "symmetry": "A", "allowed_in": "Raman and infrared", "gruneisen_parameter": 0.73, "slope_cm-1_per_GPa": 5.5, "kinetic_energy_and_motion": "Al 63%, O 37%; stretches Al–O"}, {"frequency_cm-1": 652, "symmetry": "B", "allowed_in": "Raman and infrared", "gruneisen_parameter": 0.62, "slope_cm-1_per_GPa": 4.7, "kinetic_energy_and_motion": "Al 62%, O 38%; stretches Al–O"}, {"frequency_cm-1": 662, "symmetry": "A", "allowed_in": "Raman and infrared", "gruneisen_parameter": 0.87, "slope_cm-1_per_GPa": 6.8, "kinetic_energy_and_motion": "Al 67%, O 33%; stretches Al–O"}, {"frequency_cm-1": 678, "symmetry": "B", "allowed_in": "Raman and infrared", "gruneisen_parameter": 0.69, "slope_cm-1_per_GPa": 5.5, "kinetic_energy_and_motion": "Al 66%, O 34%; stretches Al–O"}, {"frequency_cm-1": 697, "symmetry": "A", "allowed_in": "Raman and infrared", "gruneisen_parameter": 0.62, "slope_cm-1_per_GPa": 5.0, "kinetic_energy_and_motion": "Al 58%, O 41%; stretches Al–O"}, {"frequency_cm-1": 713, "symmetry": "B", "allowed_in": "Raman and infrared", "gruneisen_parameter": 0.68, "slope_cm-1_per_GPa": 5.7, "kinetic_energy_and_motion": "Al 54%, O 46%; stretches Al–O"}, {"frequency_cm-1": 777, "symmetry": "B", "allowed_in": "Raman and infrared", "gruneisen_parameter": 0.39, "slope_cm-1_per_GPa": 3.5, "kinetic_energy_and_motion": "O 83%, Al 17%; stretches Al–O"}, {"frequency_cm-1": 790, "symmetry": "A", "allowed_in": "Raman and infrared", "gruneisen_parameter": 0.35, "slope_cm-1_per_GPa": 3.2, "kinetic_energy_and_motion": "O 71%, Al 29%; stretches Al–O"}, {"frequency_cm-1": 794, "symmetry": "A", "allowed_in": "Raman and infrared", "gruneisen_parameter": 0.61, "slope_cm-1_per_GPa": 5.7, "kinetic_energy_and_motion": "O 71%, Al 29%; stretches Al–O"}, {"frequency_cm-1": 799, "symmetry": "B", "allowed_in": "Raman and infrared", "gruneisen_parameter": 0.52, "slope_cm-1_per_GPa": 4.9, "kinetic_energy_and_motion": "O 71%, Al 29%; stretches Al–O"}, {"frequency_cm-1": 810, "symmetry": "A", "allowed_in": "Raman and infrared", "gruneisen_parameter": 0.55, "slope_cm-1_per_GPa": 5.2, "kinetic_energy_and_motion": "O 72%, Al 28%; stretches Al–O"}, {"frequency_cm-1": 810, "symmetry": "B", "allowed_in": "Raman and infrared", "gruneisen_parameter": 0.62, "slope_cm-1_per_GPa": 5.9, "kinetic_energy_and_motion": "O 74%, Al 26%; stretches Al–O"}, {"frequency_cm-1": 821, "symmetry": "A", "allowed_in": "Raman and infrared", "gruneisen_parameter": 0.57, "slope_cm-1_per_GPa": 5.5, "kinetic_energy_and_motion": "O 73%, Al 27%; stretches Al–O"}, {"frequency_cm-1": 836, "symmetry": "B", "allowed_in": "Raman and infrared", "gruneisen_parameter": 0.6, "slope_cm-1_per_GPa": 5.9, "kinetic_energy_and_motion": "O 73%, Al 27%; stretches Al–O"}, {"frequency_cm-1": 846, "symmetry": "A", "allowed_in": "Raman and infrared", "gruneisen_parameter": 0.68, "slope_cm-1_per_GPa": 6.8, "kinetic_energy_and_motion": "O 73%, Al 27%; stretches Al–O"}, {"frequency_cm-1": 852, "symmetry": "B", "allowed_in": "Raman and infrared", "gruneisen_parameter": 0.44, "slope_cm-1_per_GPa": 4.4, "kinetic_energy_and_motion": "O 83%, Al 17%; stretches Al–O"}, {"frequency_cm-1": 853, "symmetry": "A", "allowed_in": "Raman and infrared", "gruneisen_parameter": 0.47, "slope_cm-1_per_GPa": 4.7, "kinetic_energy_and_motion": "O 80%, Al 20%; stretches Al–O"}, {"frequency_cm-1": 881, "symmetry": "B", "allowed_in": "Raman and infrared", "gruneisen_parameter": 0.57, "slope_cm-1_per_GPa": 5.9, "kinetic_energy_and_motion": "O 73%, Al 26%; stretches Al–O"}, {"frequency_cm-1": 891, "symmetry": "A", "allowed_in": "Raman and infrared", "gruneisen_parameter": 0.42, "slope_cm-1_per_GPa": 4.4, "kinetic_energy_and_motion": "O 80%, Al 20%; stretches Al–O"}, {"frequency_cm-1": 895, "symmetry": "A", "allowed_in": "Raman and infrared", "gruneisen_parameter": 0.8, "slope_cm-1_per_GPa": 8.4, "kinetic_energy_and_motion": "O 81%, Al 19%; stretches Al–O"}, {"frequency_cm-1": 896, "symmetry": "B", "allowed_in": "Raman and infrared", "gruneisen_parameter": 0.73, "slope_cm-1_per_GPa": 7.7, "kinetic_energy_and_motion": "O 76%, Al 24%; stretches Al–O"}, {"frequency_cm-1": 898, "symmetry": "B", "allowed_in": "Raman and infrared", "gruneisen_parameter": 0.5, "slope_cm-1_per_GPa": 5.3, "kinetic_energy_and_motion": "O 78%, Al 21%; stretches Al–O"}], "bulk_modulus_GPa": 85, "percent_change_of_axes_for_1_percent_of_volume": {"a": 0.2, "b": 0.36, "c": 0.43}}, "structure": {"cell": {"a": 5.164, "b": 8.808, "c": 8.445, "beta": 93.5}, "sites": [["Sr", "2a", 0.199, 0, 0.0303], ["Sr", "2a", 0.2516, 0.9929, 0.4898], ["Al", "2a", 0.2, 0.323, 0.32], ["Al", "2a", 0.2222, 0.3247, 0.7082], ["Al", "2a", 0.2713, 0.6547, 0.2], ["Al", "2a", 0.2883, 0.662, 0.8099], ["O", "2a", 0.0623, 0.1985, 0.8287], ["O", "2a", 0.0979, 0.8276, 0.7941], ["O", "2a", 0.1016, 0.5093, 0.7322], ["O", "2a", 0.1181, 0.275, 0.5131], ["O", "2a", 0.3439, 0.5027, 0.3282], ["O", "2a", 0.3541, 0.6064, 0.0082], ["O", "2a", 0.4083, 0.1769, 0.2687], ["O", "2a", 0.4369, 0.8218, 0.2639]], "relaxed_in": "r²SCAN", "starting_structure": "a measured one from the Crystallography Open Database"}, "ground_state": {"method": "r²SCAN", "program": "dft", "energy_above_hull_meV_per_atom": 0, "magnetic_order": "none"}, "notes_on_the_results": {"notes": ["A separate calculation of its harmonic spectrum, by frozen waves, found no imaginary mode at its own wavevectors."]}, "run_times": {"this_property": ["r²SCAN relaxation in a fixed cell, 7 runs (28 atoms, 108 k-points): from 31 s (3 steps) to 56 s (4 steps) on 16 vCPUs (AMD EPYC), summing to 4.8 min.", "r²SCAN DFPT Γ-point phonons with their ground state, 3 runs (28 atoms, 24 k-points): 67 to 75 s each on 16 vCPUs (AMD EPYC), summing to 3.5 min.", "Together these used 2.2 vCPU-hours."]}}